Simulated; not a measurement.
{"formula": "Ca2MnGeO6", "space_group": "P2_1/c", "property": "electric field gradients and quadrupole couplings", "method": {"name": "r²SCAN+U (U = 1.7 eV on Mn)", "program": "dft", "known_error": "In our tests on 74 crystals, none a known magnet or with a U, 83 quadrupole couplings lay typically 10% from the measured ones, but small ones can be far off, and in four salts with nearly degenerate d orbitals Fe's Mössbauer splittings were mostly 1.6 to 3 times too large."}, "notes": ["The gradients are for atoms at rest. Vzz is the tensor's principal value of largest size. A coupling is the size of eQVzz/h, for the isotope's tabulated quadrupole moment Q (Stone, IAEA, INDC(NDS)-0833, 2021). A site's number counts its element's sites in the structure's order.", "The gradients are those of the magnetic state, whose order, uneven filling of the orbitals or slight distortion can give a site a gradient or an asymmetry that the structure's symmetry forbids. Where it makes a site's atoms differ, the largest is given. An NQR line leaves out the hyperfine field of that order, which would split it.", "The remaining notes are on the crystal's structure and ground state.", "In our tests on oxides, the gap in r²SCAN with a U missed measured ones by 0.5 eV on average, and was about as often too wide as too narrow.", "r²SCAN+U can choose the wrong magnetic order, or give one to a crystal that really has none."], "caution": "Some of these results are doubtful; see the notes after them.", "structure": {"cell": {"a": 5.261, "b": 5.289, "c": 9.114, "beta": 125.23}, "sites": [["Ca", "4e", 0.2428, 0.0369, 0.75], ["Mn", "2a", 0, 0, 0], ["Ge", "2d", 0.5, 0, 0.5], ["O", "4e", 0.1775, 0.2125, 0.4638], ["O", "4e", 0.2518, 0.7146, 0.4635], ["O", "4e", 0.3209, 0.0124, 0.251]], "relaxed_in": "r²SCAN+U (U = 1.7 eV on Mn)", "starting_structure": "a calculated one from the Alexandria database"}, "values": {"sites": {"Ca": {"Vzz_1e21_V_per_m2": -2.22, "asymmetry": 0.7, "isotope": "43Ca", "quadrupole_coupling_size_MHz": 2.19, "highest_NQR_line_MHz": 0.444}, "Mn": {"Vzz_1e21_V_per_m2": -0.32, "asymmetry": 0.67, "Vzz_axis": "at 33° to its shortest bond (to O)", "isotope": "55Mn", "quadrupole_coupling_size_MHz": 2.58, "highest_NQR_line_MHz": 0.722}, "Ge": {"Vzz_1e21_V_per_m2": -0.36, "asymmetry": 0.81, "isotope": "73Ge", "quadrupole_coupling_size_MHz": 1.73, "highest_NQR_line_MHz": 0.272}, "O1": {"Vzz_1e21_V_per_m2": 11.4, "asymmetry": 0.04, "isotope": "17O", "quadrupole_coupling_size_MHz": 7.03, "highest_NQR_line_MHz": 2.11}, "O2": {"Vzz_1e21_V_per_m2": 11.3, "asymmetry": 0.05, "isotope": "17O", "quadrupole_coupling_size_MHz": 7.02, "highest_NQR_line_MHz": 2.11}, "O3": {"Vzz_1e21_V_per_m2": 11.4, "asymmetry": 0.11, "isotope": "17O", "quadrupole_coupling_size_MHz": 7.06, "highest_NQR_line_MHz": 2.11}}}, "ground_state": {"method": "r²SCAN+U", "program": "dft", "energy_above_hull_meV_per_atom": 50, "magnetic_order": "ferromagnetic"}, "notes_on_the_results": {"notes": ["By Löwdin's projections, Mn's d orbitals hold 4.97 electrons, and dxy + dx²−y² − (dxz + dyz)/2 − dz² is −0.01, with z along the axis of Vzz. These counts move charge from anions to cations, so they compare only between sites with like neighbours, and to about 0.03 electron. A positive imbalance makes Vzz more positive, but uneven p orbitals, which aren't counted, often outweigh it.", "Where the asymmetry is near 1, Vzz's sign and axis say little."]}, "run_times": {"this_property": ["r²SCAN+U single point with electric field gradients (20 atoms, 192 k-points, spin-polarised): 30 s on 16 vCPUs (AMD EPYC).", "r²SCAN+U single point (20 atoms, 192 k-points, spin-polarised): 40 s on 16 vCPUs (AMD EPYC).", "Together these used 19 vCPU-minutes."]}}